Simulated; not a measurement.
{"formula": "Sc3HfAl8", "space_group": "P3m1", "property": "plasma frequency and Fermi velocity", "method": {"name": "r²SCAN", "program": "The DFT code and BoltzTraP2 26.3.1", "known_error": "In our tests on 28 metals, its plasma frequencies missed the measured ones by 13% in the median and were mostly too high, most of all in the magnets Fe and FeSn, at 1.7 and 2.6 times the measured."}, "notes": ["BoltzTraP2 interpolated the bands from 127 irreducible k-points. The sums over the Fermi surface are at 300 K, without spin–orbit coupling. The plasma frequency is Drude's, unscreened. All electrons are taken to have one mean free path λ, which isn't calculated. Correlations that make electrons heavier are left out."], "caution": "The crystal's structure or ground state is in some doubt; see the notes after the results.", "values": {"plasma_frequency_eV": 3.07, "rms_fermi_velocity_1e5_m_per_s": 3.64, "resistivity_times_mean_free_path_1e-16_ohm_m2": 20.3, "lowest_plasma_frequency_eV": 2.52, "highest_plasma_frequency_eV": 3.31, "resistivity_times_mean_free_path_along_best_axis_1e-16_ohm_m2": 17.3, "resistivity_times_mean_free_path_along_worst_axis_1e-16_ohm_m2": 31.5}, "structure": {"cell": {"a": 5.299, "c": 8.738}, "sites": [["Sc", "1a", 0, 0, 0], ["Sc", "1a", 0, 0, 0.3672], ["Sc", "1b", "1/3", "2/3", 0.5028], ["Hf", "1b", "1/3", "2/3", 0.8677], ["Al", "1c", "2/3", "1/3", 0.4346], ["Al", "1c", "2/3", "1/3", 0.9345], ["Al", "3d", 0.4957, 0.5043, 0.1819], ["Al", "3d", 0.8372, 0.1628, 0.6874]], "relaxed_in": "r²SCAN", "starting_structure": "a calculated one from the Alexandria database"}, "ground_state": {"method": "r²SCAN", "program": "dft", "energy_above_hull_meV_per_atom": 12, "magnetic_order": "none"}, "notes_on_the_results": {"notes": ["The plasma frequency is 3.31 eV in the ab plane and 2.52 along c, with a root mean square of 3.07. On their own k-mesh, these sums have 0.48 states per eV and atom at the Fermi level.", "The resistivity times λ is 17.3 × 10⁻¹⁶ Ω m² in the ab plane and 31.5 along c, with a harmonic mean of 20.3.", "The remaining notes are on the crystal's structure and ground state.", "Another structure of this formula, one from Alexandria in space group R3m, lies 9 meV per atom below the crystal."]}, "run_times": {"this_property": ["r²SCAN single point with band energies, 3 runs (12 atoms, 243 k-points): from 10 s (bands at 54 k-points) to 19 s (bands at 320 k-points) on 16 vCPUs (Intel Xeon), summing to 48 s.", "BoltzTraP2, band interpolation and Boltzmann transport, 2 runs (12 atoms, 6 bands): 3 s (54 irreducible k-points) and 3 s (127 irreducible k-points) on 4 vCPUs (AMD EPYC).", "Together these used 13 vCPU-minutes."]}}